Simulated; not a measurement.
{"formula": "CuClF4", "space_group": "P2/c", "property": "magnetic ground state among collinear orders", "method": {"name": "r²SCAN+rVV10", "program": "dft", "known_error": "On insulators without a U in our tests, it told rightly whether a magnet has a net moment or is an antiferromagnet in 124 of 135, missed measured ordered moments by 0.4 μB on average, and gave an order to 9 of 22 that really have none. Its competing phases and elements may have used any of our builds. Put on one zero, their energies agreed within 0.13 meV per atom in nine of ten, but about one magnetic run in fifty ended in another state."}, "notes": ["The moments are spins alone, and a site's is that within a sphere whose radius is about 0.4 of its atom's shortest bond.", "A label such as F1 counts that element's sites, in the structure's order.", "Without a U, the gap in r²SCAN+rVV10 of a compound with moments on an open d shell can be several times too narrow."], "caution": "Some of these results are doubtful; see the notes after them.", "structure": {"cell": {"a": 6.152, "b": 5.967, "c": 5.025, "beta": 110.21}, "sites": [["Cu", "2e", 0, 0.1181, 0.25], ["Cl", "2f", 0.5, 0.3264, 0.25], ["F", "4g", 0.1795, 0.1029, 0.64], ["F", "4g", 0.1844, 0.3508, 0.1736]], "relaxed_in": "r²SCAN+rVV10", "starting_structure": "a calculated one from the Alexandria database"}, "values": {"magnetic_order": "antiferromagnetic", "kind_of_order_is_decided_in_this_method": true, "net_moment_μB_per_formula_unit": 0.0, "site_moments_μB": {"Cu": [1.12, -1.12], "F1": [0.23, -0.23], "F2": [0.11, -0.11]}, "list_of_orders": [{"order": "the ground state's order (spins opposed in none of the Cu–Cu pairs at 2.88 Å, none at 5.20 Å and half at 5.96 Å)", "energy_meV_per_magnetic_atom": -16.8}, {"order": "spins opposed in none of the Cu–Cu pairs at 2.88 Å, all at 5.20 Å and all at 5.96 Å", "energy_meV_per_magnetic_atom": -15.3}, {"order": "parallel spins", "energy_meV_per_magnetic_atom": 0}, {"order": "spins opposed in none of the Cu–Cu pairs at 2.88 Å, all at 5.20 Å and half at 5.96 Å", "energy_meV_per_magnetic_atom": 0.7}, {"order": "spins opposed in all of the Cu–Cu pairs at 2.88 Å, none at 5.20 Å and half at 5.96 Å", "energy_meV_per_magnetic_atom": 8.9}]}, "ground_state": {"method": "r²SCAN+rVV10", "program": "dft", "energy_above_hull_meV_per_atom": 88}, "notes_on_the_results": {"notes": ["By their coarse meshes of k-points, the list's energies can be several meV off.", "The crystal's relaxation began in space group P-1 with 12 atoms in the primitive cell, and ended within 0.03 Å of the higher symmetry of space group P2/c.", "Spins are parallel out to 5.20 Å, and opposed in half of the Cu–Cu pairs at 5.96 Å and in all at 6.15 Å. The spins form alternating (100) layers, 5.8 Å apart.", "This is the lowest state found from 22 collinear starts. The list's distances and energies, per Cu, are from rougher runs with fewer k-points, on one structure close to the final one. With the two compared states relaxed and with the full k-points, this state lies 9.6 meV per Cu below parallel spins. The list leaves out further states, from +27 up."]}}